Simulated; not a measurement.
{"formula": "CoGaAsO", "space_group": "P4/nmm", "property": "altermagnetism and spin splitting", "method": {"name": "r²SCAN", "program": "dft", "known_error": "Its classing of a given order agreed with a second analysis for all 137 antiferromagnets in our tests, so it is as sure as the calculated order and structure."}, "notes": ["These values belong to the calculated collinear order, which may well not be the real one, and another order would have others."], "caution": "The crystal's structure or ground state is in some doubt; see the notes after the results.", "structure": {"origin_choice": 2, "cell": {"a": 3.621, "c": 9.542}, "sites": [["Co", "2a", 0.75, 0.25, 0], ["Ga", "2c", 0.25, 0.25, 0.4103], ["As", "2c", 0.25, 0.25, 0.8544], ["O", "2b", 0.75, 0.25, 0.5]], "relaxed_in": "r²SCAN", "starting_structure": "a calculated one from the Open Quantum Materials Database"}, "values": {"is_altermagnet": false, "largest_spin_moment_within_a_sphere_μB": 0.16}, "ground_state": {"method": "r²SCAN", "program": "dft", "energy_above_hull_meV_per_atom": 436, "magnetic_order": "antiferromagnetic"}, "notes_on_the_results": {"notes": ["In the calculated order, spins are parallel out to 9.23 Å, and opposed in all of the Co–Co pairs at 9.54 Å and in all at 9.88 Å. The real crystal's pattern can be another.", "It isn't an altermagnet, since a translation takes one spin's atoms to the other's, which makes the two spins' bands the same at every k-point. None of the orders that were searched is one.", "The remaining notes are on the crystal's structure and ground state.", "DFT often gives a metal weak moments that the real one lacks, so this one's may not be real."]}}